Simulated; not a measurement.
{"step": "C2H6* → C2H5* + H*", "face": "TiN(100)", "about": "Part of a network of reactions for the thermal atomic layer deposition of TiN on itself. The slab was cut from the crystal at rev-vdW-DF2's lattice (a = 4.230 Å), and is 6.4 Å thick, with its lowest 50% of atoms held and N and Ti outermost. In rev-vdW-DF2 it had the lowest surface energy of 6 endings with the film's own formula, of 6 low-index faces that aren't polar, each in its smallest cell. In rev-vdW-DF2's tests of this slab with Cl, CO and an adatom, a finer k-mesh than the energies' moved an energy of adsorption by up to 0.03 eV (1.4%), a wider cell (where the site was the same) by 0.010 eV (0.5%), and more held layers by 0.12 eV (6.2%), where the percentages are of those energies' mean size. Its low work function can bring the program's warning of density in the vacuum, but 7.5 Å more vacuum moved the energies of NH₃, NH₂ and Br by under 0.001 eV (0.1% of their binding). Vibrations are taken on a rigid slab, so by the reduced mass the stretch of a bond to one of its N, other than H's, can be a quarter or more too low.", "method": "Plane-wave PAW DFT in our DFT code. rev-vdW-DF2 made the structures and vibrations, from starts that learned potentials proposed, and r²SCAN+rVV10, optB88-vdW and RPBE are single points on those structures. optB88-vdW is close kin to rev-vdW-DF2, so their agreement shows little, and RPBE has no dispersion, so it binds large fragments too weakly. A star marks what is adsorbed. Each fragment is alone in its cell on a clean face, where a film that grows is crowded and rough. Energies are electronic, with no zero-point energy unless they say so. The slab is Ti48N48, with its lowest 48 atoms held, in a cell of 1.07 nm² by 25 Å, with a dipole correction. Its k-mesh is 2×2 shifted for structures and 3×3 for energies, which are extrapolated from a Gaussian smearing of 0.2 eV. Each energy had a search for lower electronic states. rev-vdW-DF2's also tested for a magnet, and the other methods have spin only where it found one. Wavenumbers are with the slab held still, so by the reduced mass the stretch of a bond to one of its atoms is too low, by up to about half where that atom is much the lighter. Reactants and products are each at their lowest found, and apart, from runs that aren't among those timed here. Free molecules and solids were relaxed in rev-vdW-DF2 too, in cells and meshes of their own, and each method has one cutoff for them and the slab. Atoms count as bonded within 1.22 times the sum of their covalent radii plus 0.1 Å, and hollows of different stacking aren't told apart.", "search": "The learned potential PET-MAD began 18 scans and 40 guesses with the bonds half made, and refined the lowest, which it also tried at 24 other places. Another learned potential climbed from 32 copies of the lowest tops. DFT tried 2 of the lowest paths, and a lower one may exist. Moves between sites and conformers are taken to be faster than the step. One calculator jumped between all these structures, which is the likely cause of any warning on its trajectory's energy.", "known_errors": ["Against 15 barriers of small molecules on Ru, Rh, Ir and NiAl, derived from measurements (three are those of functionals that match molecular beams, one of them RPBE), the mean absolute error was 0.41 eV (46% of the mean size) in rev-vdW-DF2, 0.50 (55%) in r²SCAN+rVV10, 0.35 (39%) in optB88-vdW and 0.16 (18%) in RPBE. On average rev-vdW-DF2 put the 7 from the gas 0.56 eV (77%) too low, the 5 splittings on the surface 0.29 eV (31%) too low and the 3 recombinations 0.28 eV (22%) too high. In rev-vdW-DF2, 29 differences between them of over 0.2 eV (0.87 on average) were 58% off, and 86% had the right sign. So rev-vdW-DF2 missed our pass mark (0.2 eV and 25%, with differences under 50% off and 85% right in sign). RPBE met it. Trends between faces are barely tested. No measured case had a halogen, a precursor or a large ligand, or was on Mo or a silicide.", "A random 162 steps were searched again on PET-MAD alone, about three times as hard and from another seed. In rev-vdW-DF2 its top was over 0.1 eV lower (about 14% of a typical barrier) in 24, and that much higher in 11. Only 10 of the lower ones were converged saddles that lead to the products, and those were at most 0.5 eV lower.", "As a test of the program alone, VASP made r²SCAN+rVV10 single points on the same structures for 1099 steps of smaller fragments without spin. Its barriers differed from our DFT code's by a mean 0.004 eV (0.6% of their mean size), and by at most 0.03."], "outcome": "The top is a saddle that was converged on DFT's forces, with a negative curvature along its mode. DFT relaxations from its two sides gave the structures before and after it. Those could stop at 0.05 eV/Å, so either may be a shelf and no true minimum.", "top_above_the_reactants_eV": {"rev-vdW-DF2": 1.45, "r²SCAN+rVV10": 1.42, "optB88-vdW": 1.51, "RPBE": 1.72, "range": "0.30 eV, 20% of their mean size (0.09 eV without RPBE)"}, "top_above_the_free_molecule_eV": {"rev-vdW-DF2": 1.19, "r²SCAN+rVV10": 1.1, "optB88-vdW": 1.18, "RPBE": 1.89, "range": "0.79 eV, 59% of their mean size (0.09 eV without RPBE)", "signs": "agree"}, "reaction_energy_eV": {"rev-vdW-DF2": 1.06, "r²SCAN+rVV10": 0.8, "optB88-vdW": 0.95, "RPBE": 1.2, "range": "0.40 eV, 40% of their mean size (0.26 eV without RPBE)", "signs": "agree"}, "rates": {"about": "By transition-state theory, at kT/h over the highest in free energy of the top and the two sides, with no tunnelling, diffusion or count of equivalent paths. Where two fragments meet, a constant is per site, and is to be multiplied by both coverages. The adsorbate's atoms vibrate harmonically on a rigid slab, with imaginary modes and those under 50 cm⁻¹ raised to that, which understates the entropy of what is loosely bound.", "°C": [200, 300, 400], "forward": {"rev-vdW-DF2_zero_point_change_to_the_top_eV": -0.13, "rev-vdW-DF2_prefactor_over_the_top_at_300_°C_per_s": "1.7e+11", "log10_rate_constant_per_s": {"rev-vdW-DF2": [-2.7, -0.3, 1.4], "r²SCAN+rVV10": [-2.5, -0.1, 1.6], "optB88-vdW": [-3.4, -0.8, 1.0], "RPBE": [-5.6, -2.7, -0.6], "range": [3.1, 2.6, 2.2], "range_without_RPBE": [0.9, 0.7, 0.6]}}, "backward": {"rev-vdW-DF2_zero_point_change_to_the_top_eV": 0.04, "rev-vdW-DF2_prefactor_over_the_top_at_300_°C_per_s": "4.4e+12", "log10_rate_constant_per_s": {"rev-vdW-DF2": [8.0, 8.8, 9.4], "r²SCAN+rVV10": [5.6, 6.8, 7.7], "optB88-vdW": [6.2, 7.4, 8.1], "RPBE": [6.7, 7.7, 8.4], "range": [2.4, 2.0, 1.7], "range_without_RPBE": [2.4, 2.0, 1.7]}}, "from_the_gas": {"about": "Of an ideal gas that is trapped at every collision, and then either leaves or takes this step, on 15 sites a nm².", "collisions_per_site_and_s_at_10_Pa": [15000.0, 13000.0, 12000.0], "log10_chance_per_collision": {"rev-vdW-DF2": [-14.7, -12.6, -11.0], "r²SCAN+rVV10": [-13.8, -11.8, -10.4], "optB88-vdW": [-14.6, -12.5, -11.0], "RPBE": [-22.2, -18.7, -16.3], "range": [8.4, 6.9, 5.9], "range_without_RPBE": [0.9, 0.8, 0.6]}}}, "in_rev-vdW-DF2": {"apart": {"C2H6*": "no bond to the slab", "C2H5*": "C to 1 Ti", "H*": "H to 1 Ti"}, "along_the_path": {"before": {"eV_against_the_top_on_the_structures_mesh": -1.45, "parting_C1–H4_Å": 1.1, "bonded": "no bond to the slab"}, "top": {"eV_against_the_top_on_the_structures_mesh": 0.0, "parting_C1–H4_Å": 1.61, "bonded": "C to 1 Ti; H to 1 N and 1 Ti"}, "after": {"eV_against_the_top_on_the_structures_mesh": -0.05, "parting_C1–H4_Å": 1.94, "bonded": "C to 1 Ti; H to 1 N and 1 Ti"}}, "at_the_top": {"bonds_to_the_slab_Å": {"C1–Ti(s)": [2.36], "H4–N(s)": [1.18], "H4–Ti(s)": [1.94]}, "own_bonds_Å": {"C1–H2": 1.11, "C1–H3": 1.11, "C1–C5": 1.53, "C5–H6": 1.11, "C5–H7": 1.1, "C5–H8": 1.1}, "bader_charge_e": -0.14, "bader_charges_e": {"C1": -0.35, "H2": -0.02, "H3": -0.04, "H4": 0.34, "C5": 0.02, "H6": -0.06, "H7": -0.01, "H8": -0.01}, "work_function_eV": {"clean": 3.17, "with_it": 3.32}, "d_band_centre_of_the_bonded_atoms_when_clean_eV": 0.79, "largest_move_of_a_slab_atom_Å": 0.15, "wavenumbers_cm-1": "594i 72 76 154 227 256 392 704 855 910 980 1033 1110 1195 1350 1388 1428 1450 1647 2822 2897 2929 2938 2985", "structure_Å": "C1 0.00 0.00 2.26; H2 0.12 -1.08 2.47; H3 -0.98 0.27 2.69; H4 -0.26 1.01 1.04; C5 1.13 0.80 2.91; H6 1.15 1.85 2.54; H7 1.04 0.88 4.01; H8 2.11 0.36 2.68; Ti(s) 0.08 -0.57 -0.03; N(s) -0.36 1.63 0.04"}}, "notes": ["In RPBE the reactant lies above the free molecule at this structure, so that method's rates here mean little.", "No barrier was sought between the gas and its adsorbed state."], "run_times": ["a search for a fragment's poses with the learned potential PET-MAD (104 atoms): 147 s on 16 vCPUs (AMD EPYC).", "a search for a step's saddles with the learned potential PET-MAD (104 atoms): 1,277 s on 16 vCPUs (AMD EPYC).", "rev-vdW-DF2 search for a saddle and its ends in our DFT code, with the learned potential PET-MAD choosing the steps (104 atoms): 1,332 s on 16 vCPUs (Intel Xeon).", "rev-vdW-DF2 relaxation of a slab in our DFT code (96 atoms): 72 s on 16 vCPUs (Intel Xeon).", "rev-vdW-DF2 single point on a slab in our DFT code, with a search for lower electronic states, 3 runs (96 to 104 atoms): 53 to 857 s each on 16 vCPUs (AMD EPYC, Intel Xeon).", "r²SCAN+rVV10 single point on a slab in our DFT code, with a search for lower electronic states, 2 runs (96 to 104 atoms): 141 to 170 s each on 16 vCPUs (AMD EPYC).", "optB88-vdW single point on a slab in our DFT code, with a search for lower electronic states, 2 runs (96 to 104 atoms): 53 to 88 s each on 16 vCPUs (AMD EPYC, Intel Xeon).", "RPBE single point on a slab in our DFT code, with a search for lower electronic states, 2 runs (96 to 104 atoms): 54 to 125 s each on 16 vCPUs (AMD EPYC, Intel Xeon).", "searches for saddles and their ends with a learned potential, and not DFT (104 atoms): 19 s on one shared H100.", "rev-vdW-DF2 force constants of an adsorbate by finite differences in our DFT code, 2 runs (104 atoms): 321 to 530 s each on 16 vCPUs (AMD EPYC, Intel Xeon)."]}